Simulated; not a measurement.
{"title": "A matched pair for the selective deposition of HfO₂: Hf(NO₃)₄, with SiMe₂(NMe₂)₂ as the inhibitor, on W(110) and on Si₃N₄", "precursor": "Hf(NO₃)₄ [tetrakis(nitrato)hafnium]", "inhibitor": "SiMe₂(NMe₂)₂ [bis(dimethylamino)dimethylsilane]", "co-reactant": "H₂O [water]", "series": ["Selective deposition: each precursor, after SiMe₂(NMe₂)₂ [bis(dimethylamino)dimethylsilane], on two surfaces. The first is bare W(110), and the second is amorphous Si₃N₄ with 4.3 NH₂ and 4.3 NH per nm²", "Selective deposition: Hf(NO₃)₄ [tetrakis(nitrato)hafnium], after each inhibitor, on two surfaces. The first is bare W(110), and the second is amorphous Si₃N₄ with 4.3 NH₂ and 4.3 NH per nm²"], "method": "Plane-wave PAW DFT, on periodic slabs. Learned potentials quenched any glass and proposed the poses and paths, and r²SCAN+rVV10 refined the lowest, so it gives the structures, bond lengths and charges. The other functionals' energies are single points on those structures, with hybrids only where the slab has a gap. A lower pose or path may exist, and only a few sorts of first reaction were searched. On a layer those were up to three sorts at what is left of the surface, and one attack on the inhibitor.", "known_errors": "Such calculations failed our test of whether they predict a measured selectivity. A kinetic rule, which we fixed beforehand, turned their energies into a call of growth on one surface, on the other, or with no selectivity. It was right for 22 of 50 published cases (44%), where always saying “no selectivity” is right for 25. Of the 25 selective cases it got 6 and had 3 backwards, and it called 9 of the other 25 selective. Where all the functionals agreed it was right for 19 of 38. On 24 further cases it got 11, as does that same guess. This tests the slabs, the energies and that rule together, and says nothing of any one energy's accuracy. The simpler comparisons of rates that are given here weren't tested themselves, and neither they nor the methods' agreement should be read as a forecast of whether or where a film grows. Each surface is one small, ideal patch, which is taken to stay as it is. A rate is that of the most reactive site that was found, however scarce, so a face with few such sites can seem as reactive as one with many. Steps, grain boundaries, dirt, later reactions, the precursor's decomposition in the gas and the growth of nuclei are left out, so a ratio of first steps' rates isn't a film's selectivity. This method's transition states missed our check against measurements: r²SCAN+rVV10 put 18 of 19, mostly of small molecules on silicon and metals, lower against the gas than experiments do, and was off by 0.38 eV on average (76% of their mean size, or 3.7 decades in a rate at 250 °C), and rev-vdW-DF2 by 0.30 eV (59%). A second check judged r²SCAN+rVV10's mean errors by pass marks that we fixed beforehand. Its measurements are mostly of small molecules, and its desorptions mostly of weakly bound ones, near 200 K. The 55 free-energy barriers to desorption from metals were 22% off, mostly too high, which passes, but is no better than guessing one value for all (rev-vdW-DF2 was 30% off, mostly too low, and misses). Without Au and Ag r²SCAN+rVV10's error is 32%, which would miss. The 31 on bare oxides and graphite were 18% off, which passes (rev-vdW-DF2 was 29% off, and misses). The 20 prefactors of desorption were 1.5 decades off, mostly too high, which only just passes, but is no better than guessing one value for all. The 16 free-energy barriers to a first reaction on metals were 26% off, mostly too low, which misses (rev-vdW-DF2 was 26% off, mostly too low, and misses). The 14 free-energy barriers to a layer's decomposition on metals were 51% off, mostly too high, which misses, and is no better than guessing one value for all (rev-vdW-DF2 was 50% off, and misses). The worst was four times too high, in a perfect layer that left its fragments no free site, and 3 more layers gave no value. The 10 chances that a precursor reacts at a collision were 4.2 decades off, too high in 8, which misses, and is no better than guessing one value for all (rev-vdW-DF2 was 4.0 decades off, too high in 8, and misses). About half of those references are our estimates from the dose that saturates a face, whereas the calculation is for its best site. The 12 chances that H₂ or CH₄ reacts at a collision with a metal were 1.6 decades off, too high in 12, which passes (rev-vdW-DF2 was 1.0 decades off, too high in 10, and passes). The 43 full layers' densities were 27% off, which misses. On metals the outcome was right for 42 of 43 molecules that react on heating, and 18 of 27 that leave whole, which misses. Another 5 of its slowest cases hadn't ended. No rate was checked for a precursor of Mo, Ru or Hf, on a native oxide, or for any precursor on a layer. The Si₃N₄ slab isn't in its lowest form. The values here count from the slab as it was prepared, unless they say otherwise.", "definitions": "Energies are electronic ones, in eV, with no zero-point term. A binding energy, a top and a reaction energy count from the surface and the molecule apart, and are negative where they lie lower. A reaction's top is its highest saddle, or what stands in for one, and its products may lie higher still. Its barrier is that top above the whole molecule's bound state, as it's given. No barrier was searched between that state and the gas or a path's start, so the desorption barrier is taken as the binding's size. A reaction's values are those of the site where its path was followed, and its product may lie lower at another. A table of the fastest reaction's rates takes each method's own fastest at each temperature. But on a layer each reaction's way in from the gas was followed too, and gives the top where it's the harder step. A layer's loss counts from the intact layer, with any co-reactant apart. It's that of one of the better-held molecules, so a weaker one may go sooner, and the last ones later. A method that has no value for it is given r²SCAN+rVV10's in the fates. Those and the uptakes are a freshly dosed layer's, before any co-reactant. A star marks what is bound to the surface, and ·H a molecule or ligand that has taken up a hydrogen.", "rates": {"about": "Rates are by transition-state theory, from each named method's energies on r²SCAN+rVV10's structures, with a value for each temperature. The spread is the range of the methods' logarithms. rev-vdW-DF2 and optB88-vdW are close kin, so their agreement shows little. Gases are ideal, with their translation, rigid rotation, symmetry number and spin. Calculated vibrations are r²SCAN+rVV10's harmonic ones, of the whole molecule and of the surface's light atoms that it engages. A small imaginary one counts as real, and any under 50 cm⁻¹ is raised to that. Estimated vibrations come from a rule of ours, which turns a gas's rigid motions into soft vibrations and is fitted to calculated ones, so their prefactors are only typical ones. On 919 calculated states, most of them outside that fit, it misses the free energy's thermal part by 12% on average (about 13-fold in a rate at 280 °C), and by far more with bulky ligands, so it's shifted to match a like calculated state where there is one. For a bulky precursor that is bonded or reacting on an insulator's layer, that shift instead comes from fits of ours to how tightly its structure is held, made on about 4,000 calculated states. With each face left out in turn, they miss those states' thermal part by 5% on average (about threefold in a rate at 250 °C). They're less sure in the most crowded states, and at a top that is no saddle. On a conductor's layer the same fits are used, and are less sure, since they were made on insulators. They're corrected there by half of their mean miss on the clean face, for that precursor or else for others. Every site is taken to cover 0.2 nm², to match the calculated one, to ignore its neighbours and to trap each molecule that strikes it while it's empty. Desorption follows from that by detailed balance. “At once” marks a constant over kT/h, about 10¹³ s⁻¹, where this theory fails and no spread is given. A reaction's rate is how fast an unreacted site is converted for good, if that were its only reaction. A product can fall back until its by-product leaves, or until a further step uses it up, which is assumed to take a second. Only the time that a site spends unreacted is counted, so a rate can exceed that step's. A reaction with no barrier, whose product lies below the bound molecule, is taken straight from the gas, with no wait as that molecule, so its rate is an upper limit. A layer's group that leaves as a molecule counts as lost only once it's in the gas. An H atom that splits off an arriving molecule on a metal is assumed not to return. The rate includes the wait for a molecule, so it can't exceed the collisions, and methods that all reach that limit may still differ on the barrier. Tunnelling, other conformers and a weakly bound molecule's free gliding are left out, so the spread isn't the whole error. These are single steps on an ideal face, and not rates of growth.", "celsius": [150, 250, 350], "pressures_Pa": {"precursor": 10, "inhibitor": 100, "co-reactant": 100}}, "surfaces": {"W(110)": {"is": "bare W(110)", "work_function_eV": {"r²SCAN+rVV10": 4.99}}, "Si₃N₄": {"is": "amorphous Si₃N₄ with 4.3 NH₂ and 4.3 NH per nm²", "note": "This is one patch of 1.2 nm² of one glass, whose sites differ from each other and from other patches'. Its top has tetrahedra that share an edge, which may be unusually reactive.", "slab's_band_edges_from_the_vacuum_eV": {"r²SCAN+rVV10": {"highest_filled": -4.53, "lowest_empty": -0.76}, "HSE06-D3(BJ)": {"highest_filled": -5.15, "lowest_empty": -0.75}}}}, "precursor_on_the_clean_surfaces": {"W(110)": {"cell": "1.13 nm², 64 atoms before the gas, 3×3 k-points and 540 eV", "doubts": ["Some of these results are doubtful; see the notes after them."], "whole_molecule": "No adsorbed state in which it stays whole is given.", "fastest_reaction_by_r²SCAN+rVV10_at_250_C": {"equation": "Hf(NO₃)₄ → HfN₃O₁₀* + O* + NO*, in which further bonds part too", "doubts": ["Some of these results are doubtful; see the notes after them."], "sort": "scission of its N–O bond", "bader_charge_of_the_gas's_atoms_at_its_end_e": -3.96, "reaction_energy_eV": {"r²SCAN+rVV10": -11.21, "rev-vdW-DF2": -10.42, "optB88-vdW": -10.83, "spread": "0.79 eV (7%)"}, "vibrations": "calculated", "notes_on_the_results": {"doubts": ["No barrier was found on the path to its product, so its rate is an upper limit.", "Bonds other than its own changed too, and the energies include that."]}}, "log10_rate_of_the_fastest_reaction_per_site_per_second": {"r²SCAN+rVV10": [4.1, 4.0, 4.0], "rev-vdW-DF2": [4.1, 4.0, 4.0], "optB88-vdW": [4.1, 4.0, 4.0], "spread": [0.0, 0.0, 0.0]}, "notes_on_the_results": {"doubts": ["No bound state of the whole molecule was found, as the poses that DFT relaxed reacted.", "The search for poses also met a reacted state (Hf(NO₃)₄ → HfN₃O₇* + NO* + O* + O* + O* + O*) at about -26.1 eV in r²SCAN+rVV10, below the bound molecule and every product on the surface that is given. No path to it is given, so the molecule may be held more firmly than these values and rates suggest."]}}, "Si₃N₄": {"cell": "1.16 nm², 105 atoms before the gas, 1×1 k-points and 540 eV", "whole_molecule": {"held_by": "1 bond between its Hf and the face's N and 4 hydrogen bonds between its O and the face's H", "shortest_distances_Å": {"its Hf to the face's N": 2.28, "its O to the face's H": 2.08}, "its_most_stretched_bond": "Hf–O, by 6%", "bader_charge_of_the_bound_molecule_e": -0.22, "binding_energy_eV": {"r²SCAN+rVV10": -1.89, "rev-vdW-DF2": -1.59, "optB88-vdW": -1.9, "HSE06-D3(BJ)": -1.85, "ωB97M-V": -1.97, "spread": "0.38 eV (20%)"}, "vibrations": "calculated", "desorption": {"log10_prefactor_per_second_at_250_C": 19.7, "log10_rate_constant_per_second": {"r²SCAN+rVV10": [-1.4, 2.7, 5.4], "rev-vdW-DF2": [2.2, 5.5, 7.8], "optB88-vdW": [-1.5, 2.6, 5.3], "HSE06-D3(BJ)": [-1.0, 3.0, 5.7], "ωB97M-V": [-2.4, 1.9, 4.7], "spread": [4.6, 3.6, 3.1]}}}, "fastest_reaction_by_r²SCAN+rVV10_at_250_C": {"equation": "N–H* + Hf(NO₃)₄ → N–Hf(NO₃)₃* + HNO₃", "doubts": ["Some of these results are doubtful; see the notes after them."], "sort": "exchange of its NO₃ with the face's N–H", "lengths_at_its_top_Å": {"N–H, parting": 1.46, "H–O, forming": 1.1, "Hf–N, forming": 2.18}, "barrier_eV": {"rev-vdW-DF2": 1.03, "optB88-vdW": 1.08, "HSE06-D3(BJ)": 1.06, "ωB97M-V": 1.18}, "top_eV": {"rev-vdW-DF2": -0.56, "optB88-vdW": -0.82, "HSE06-D3(BJ)": -0.79, "ωB97M-V": -0.79}, "reaction_energy_with_the_by_product_in_the_gas_eV": {"r²SCAN+rVV10": -0.31, "rev-vdW-DF2": -0.24, "optB88-vdW": -0.39, "HSE06-D3(BJ)": -0.47, "ωB97M-V": -0.38, "spread": "0.23 eV (74%)"}, "desorption_barrier_of_the_by_product_eV": {"r²SCAN+rVV10": 0.54, "rev-vdW-DF2": 0.4, "optB88-vdW": 0.52, "HSE06-D3(BJ)": 0.42, "ωB97M-V": 0.53, "spread": "0.14 eV (26%)"}, "vibrations": "calculated", "log10_prefactor_per_second_at_250_C": 12.2, "notes_on_the_results": {"doubts": ["On its path the molecule comes near its periodic image, so the values include that contact."]}}, "log10_rate_of_the_fastest_reaction_per_site_per_second": {"r²SCAN+rVV10": [-0.8, 2.0], "rev-vdW-DF2": [0.6, 1.3, 0.6], "optB88-vdW": [-0.2, 2.6], "HSE06-D3(BJ)": [0.2, 2.5, 2.4], "ωB97M-V": [-1.3, 1.4]}}}, "inhibitor_on_the_clean_surfaces": {"W(110)": {"cell": "1.13 nm², 64 atoms before the gas, 3×3 k-points and 510 eV", "whole_molecule": {"held_by": "2 bonds between its N and the face's W", "shortest_distances_Å": {"its N to the face's W": 2.38}, "its_most_stretched_bond": "Si–N, by 5%", "bader_charge_of_the_bound_molecule_e": -0.11, "binding_energy_eV": {"r²SCAN+rVV10": -1.95, "rev-vdW-DF2": -1.6, "optB88-vdW": -1.61, "spread": "0.35 eV (18%)"}, "vibrations": "calculated", "desorption": {"log10_prefactor_per_second_at_250_C": 20.9, "log10_rate_constant_per_second": {"r²SCAN+rVV10": [-1.4, 2.9, 5.7], "rev-vdW-DF2": [2.7, 6.2, 8.5], "optB88-vdW": [2.5, 6.1, 8.4], "spread": [4.1, 3.3, 2.8]}}}, "fastest_reaction_by_r²SCAN+rVV10_at_250_C": {"equation": "SiMe₂(NMe₂)₂ → C₆H₁₇N₂Si* + H*, by C–H scission", "sort": "scission of one of its C–H bonds", "lengths_at_its_top_Å": {"C–H, parting": 1.41}, "bader_charge_of_the_gas's_atoms_at_its_end_e": -0.96, "barrier_eV": {"r²SCAN+rVV10": 0.21, "rev-vdW-DF2": 0.23, "optB88-vdW": 0.34, "spread": "0.13 eV (62%)"}, "top_eV": {"r²SCAN+rVV10": -1.74, "rev-vdW-DF2": -1.37, "optB88-vdW": -1.27, "spread": "0.47 eV (27%)"}, "vibrations": "calculated and estimated", "log10_prefactor_per_second_at_250_C": 12.4}, "log10_rate_of_the_fastest_reaction_per_site_per_second": {"r²SCAN+rVV10": [5.3, 5.3, 5.2], "rev-vdW-DF2": [5.3, 5.3, 5.2], "optB88-vdW": [5.3, 5.3, 5.2], "spread": [0.0, 0.0, 0.0]}, "other_reactions": [{"equation": "SiMe₂(NMe₂)₂ → SiMe₂(NMe₂)* + NMe₂*", "doubts": ["Some of these results are doubtful; see the notes after them."], "r²SCAN+rVV10": {"top_eV": -1.76}, "notes_on_the_results": {"doubts": ["On its path the molecule comes near its periodic image, so the values include that contact.", "Its reaction energy is that of a lower form of the product, to which no way was calculated."]}}]}, "Si₃N₄": {"cell": "1.16 nm², 105 atoms before the gas, 1×1 k-points and 510 eV", "whole_molecule": {"held_by": "1 hydrogen bond between its N and the face's H", "shortest_distances_Å": {"its N to the face's H": 2.31}, "bader_charge_of_the_bound_molecule_e": 0.0, "binding_energy_eV": {"r²SCAN+rVV10": -0.75, "rev-vdW-DF2": -0.66, "optB88-vdW": -0.92, "HSE06-D3(BJ)": -0.81, "ωB97M-V": -0.87, "spread": "0.26 eV (35%)"}, "vibrations": "calculated", "desorption": {"log10_prefactor_per_second_at_250_C": 18.2, "log10_rate_constant_per_second": {"r²SCAN+rVV10": [10.6, 12.0, 13.0], "rev-vdW-DF2": [11.7, 12.9, "at once"], "optB88-vdW": [8.6, 10.4, 11.7], "HSE06-D3(BJ)": [9.9, 11.5, 12.5], "ωB97M-V": [9.2, 11.0, 12.1], "spread": [3.1, 2.5, null]}}}, "fastest_reaction_by_r²SCAN+rVV10_at_250_C": {"equation": "N–H* + SiMe₂(NMe₂)₂ → N–SiMe₂(NMe₂)* + HNMe₂", "sort": "exchange of its NMe₂ with the face's N–H", "lengths_at_its_top_Å": {"N–H, parting": 1.69, "H–N, forming": 1.07, "Si–N, forming": 2.45}, "barrier_eV": {"r²SCAN+rVV10": 1.43, "rev-vdW-DF2": 1.38, "optB88-vdW": 1.43, "HSE06-D3(BJ)": 1.43, "ωB97M-V": 1.49, "spread": "0.11 eV (8%)"}, "top_eV": {"r²SCAN+rVV10": 0.68, "rev-vdW-DF2": 0.72, "optB88-vdW": 0.5, "HSE06-D3(BJ)": 0.61, "ωB97M-V": 0.62, "spread": "0.22 eV (32%)"}, "reaction_energy_with_the_by_product_in_the_gas_eV": {"r²SCAN+rVV10": -0.47, "rev-vdW-DF2": -0.41, "optB88-vdW": -0.56, "HSE06-D3(BJ)": -0.62, "ωB97M-V": -0.55, "spread": "0.21 eV (45%)"}, "desorption_barrier_of_the_by_product_eV": {"r²SCAN+rVV10": 0.43, "rev-vdW-DF2": 0.41, "optB88-vdW": 0.52, "HSE06-D3(BJ)": 0.48, "ωB97M-V": 0.45, "spread": "0.11 eV (26%)"}, "vibrations": "calculated", "log10_prefactor_per_second_at_250_C": 11.3}, "log10_rate_of_the_fastest_reaction_per_site_per_second": {"r²SCAN+rVV10": [-10.9, -9.2, -8.0], "rev-vdW-DF2": [-11.4, -9.6, -8.3], "optB88-vdW": [-8.8, -7.5, -6.6], "HSE06-D3(BJ)": [-10.1, -8.6, -7.5], "ωB97M-V": [-10.3, -8.7, -7.6], "spread": [2.6, 2.1]}}}, "inhibitor_layers": {"W(110)": {"form": "a layer of SiC₄H₁₂N and C₂H₆N from SiMe₂(NMe₂)₂, held by Si–W and N–W bonds (SiMe₂(NMe₂)₂ → SiC₄H₁₂N* + C₂H₆N*)", "molecules_in_the_cell": 2, "molecules_per_nm2": 1.3, "height_Å": 4.6, "bonds_to_the_face_of_its_largest_fragment": {"Si–W": {"for_each_molecule": 2.0, "mean_Å": 2.73}, "N–W": {"for_each_molecule": 1.0, "mean_Å": 2.28}}, "share_of_the_face_hidden_from_above": 0.83, "widest_opening_from_above_Å": 2.0, "widest_opening_with_one_missing_Å": 6.2, "energy_of_adding_the_first_eV": {"r²SCAN+rVV10": -3.34, "rev-vdW-DF2": -3.0, "optB88-vdW": -2.93, "spread": "0.41 eV (12%)"}, "loss_by_heat": {"equation": "C₄H₁₂NSi* → CH₃* + C₃H₉NSi*", "doubts": ["Only the scission of one of each molecule's Si–C bonds was searched. Its other bonds may part far sooner.", "Some of these results are doubtful; see the notes after them."], "top_eV": {"r²SCAN+rVV10": 0.74, "rev-vdW-DF2": 0.73, "optB88-vdW": 0.76, "spread": "0.03 eV (4%)"}, "reaction_energy_eV": {"r²SCAN+rVV10": 0.48, "rev-vdW-DF2": 0.46, "optB88-vdW": 0.49, "spread": "0.03 eV (6%)"}, "vibrations": "calculated and estimated", "log10_rate_of_crossing_its_top_per_molecule_per_second": {"r²SCAN+rVV10": [4.2, 5.9, 7.0], "rev-vdW-DF2": [4.4, 6.0, 7.1], "optB88-vdW": [4.0, 5.7, 6.9], "spread": [0.4, 0.3, 0.2]}, "notes_on_the_results": {"doubts": ["By r²SCAN+rVV10 at 250 °C its product mostly falls back, so its rate of crossing is an upper limit on its decomposing by this path.", "In C₄H₁₂NSi* → CH₃* + C₃H₉NSi* nothing was followed to the gas. Its products lie where the path ended, which may be far above their lowest places. So the molecule may decompose nearly as fast as it crosses that top."]}}, "loss_by_H₂O": {"equation": "C₄H₁₂NSi* + H₂O → C₄H₁₃NOSi + H*", "doubts": ["Some of these results are doubtful; see the notes after them."], "top_eV": {"r²SCAN+rVV10": -0.08, "rev-vdW-DF2": 0.04, "optB88-vdW": 0.07, "spread": "0.15 eV"}, "reaction_energy_with_the_by_product_in_the_gas_eV": {"r²SCAN+rVV10": 0.48, "rev-vdW-DF2": 0.45, "optB88-vdW": 0.45, "spread": "0.03 eV (6%)"}, "vibrations": "calculated", "log10_rate_per_molecule_per_second": {"r²SCAN+rVV10": [-5.7, -0.9], "rev-vdW-DF2": [-2.1, 1.9, 2.4], "optB88-vdW": [-2.4, 2.1]}, "notes_on_the_results": {"doubts": ["Its path passes through a minimum at -1.71 eV in r²SCAN+rVV10, and its rate includes the wait there, with another state's vibrations standing in for that minimum's.", "The layer is crowded, in that its weakest molecule gains 0.4 eV less than a lone one in r²SCAN+rVV10. Any one molecule's loss can relieve that, so a fast loss may only thin the layer."]}}}, "Si₃N₄": {"no_layer": "No layer was built, since by r²SCAN+rVV10 the whole molecule leaves within a second even at 100 °C, and no reaction that was found would leave a lasting product within an hour at 1 kPa and up to 400 °C."}}, "precursor_on_a_full_layer": {"W(110)": {"note": "These take the layer as given, though r²SCAN+rVV10 doesn't show it to stay at 150 or 250 or 350 °C.", "cell": "1.48 nm², with 138 atoms in the slab and its layer, 2×2 k-points and a cutoff of 540 eV", "doubts": ["Some of these results are doubtful; see the notes after them."], "not_searched": ["No further reaction was searched, since in the learned potential the precursor reacts freely with the face itself."], "whole_molecule": {"held_by": "the charge that it has traded with the surface, with no bond or hydrogen bond, going by distances", "shortest_distances_Å": {"its O to an inhibitor's H": 2.48}, "height_of_its_Hf_above_the_undisturbed_layer's_highest_heavy_atom_Å": 3.0, "bader_charge_of_the_bound_molecule_e": -0.53, "binding_energy_eV": {"r²SCAN+rVV10": -0.96, "rev-vdW-DF2": -0.88, "optB88-vdW": -1.14, "spread": "0.26 eV (27%)"}, "vibrations": "estimated", "desorption": {"log10_prefactor_per_second_at_250_C": 17.7, "log10_rate_constant_per_second": {"r²SCAN+rVV10": [7.5, 9.5, 10.8], "rev-vdW-DF2": [8.5, 10.3, 11.5], "optB88-vdW": [5.4, 7.7, 9.3], "spread": [3.1, 2.6, 2.2]}}}, "fastest_reaction_by_r²SCAN+rVV10_at_250_C": {"equation": "Hf(NO₃)₄ → HfN₄O₁₂*, with its ring open, where the product has changes beyond this equation (1 O parted from the Hf and 2 more N–O bonds parted)", "doubts": ["Some of these results are doubtful; see the notes after them."], "sort": "scission of its N–O bond", "lengths_at_its_top_Å": {"N–O, parting": 1.61}, "barrier_eV": "Its top lies below the bound state that is given.", "top_eV": {"r²SCAN+rVV10": -2.81, "rev-vdW-DF2": -2.51, "optB88-vdW": -2.85, "spread": "0.34 eV (12%)"}, "reaction_energy_eV": {"r²SCAN+rVV10": -10.3, "rev-vdW-DF2": -9.56, "optB88-vdW": -9.98, "spread": "0.74 eV (7%)"}, "vibrations": "estimated", "notes_on_the_results": {"doubts": ["Its product has a HfN₃O₁₀ with no bond to the face or the layer. Whether that would stay wasn't calculated.", "Other bonds changed too, or an inhibitor was pushed up, and the energies include that."]}}, "log10_rate_of_the_fastest_reaction_per_site_per_second": {"r²SCAN+rVV10": [4.1, 4.0, 4.0], "rev-vdW-DF2": [4.1, 4.0, 4.0], "optB88-vdW": [4.1, 4.0, 4.0], "spread": [0.0, 0.0, 0.0]}, "other_reactions": [{"equation": "Hf(NO₃)₄ → its products* (N–O parted)", "doubts": ["Some of these results are doubtful; see the notes after them."], "r²SCAN+rVV10": {"reaction_energy_eV": -5.85}, "notes_on_the_results": {"doubts": ["No barrier was found.", "That nothing hinders its way from the gas is the learned potential's finding alone."]}}], "notes_on_the_results": {"doubts": ["The bound precursor is partly or wholly an ion, with no bond to the face or the layer. Such ions repel, so this binding holds only for about one to a cell, and doesn't show that they would fill the sites. No hybrid checked that transfer of charge, which semilocal functionals tend to overstate."]}}}, "precursor_on_a_layer_with_one_molecule_missing": {"W(110)": {"note": "These take the layer as given, though r²SCAN+rVV10 doesn't show it to stay at 150 or 250 or 350 °C.", "cell": "1.48 nm², with 111 atoms in the slab and its layer, 2×2 k-points and a cutoff of 540 eV", "not_searched": ["No further reaction was searched, since in the learned potential the precursor reacts freely with the face itself."], "whole_molecule": "No adsorbed state in which it stays whole is given.", "fastest_reaction_by_r²SCAN+rVV10_at_250_C": {"equation": "Hf(NO₃)₄ → HfN₄O₁₂*, with its ring open, where the product has changes beyond this equation (1 O parted from the Hf and 5 more N–O bonds parted)", "doubts": ["Some of these results are doubtful; see the notes after them."], "sort": "scission of its N–O bond", "reaction_energy_eV": {"r²SCAN+rVV10": -19.16, "rev-vdW-DF2": -17.5, "optB88-vdW": -18.12, "spread": "1.66 eV (9%)"}, "vibrations": "estimated", "notes_on_the_results": {"doubts": ["No barrier was found on the path to its product, so its rate is an upper limit.", "That nothing hinders its way from the gas is the learned potential's finding alone.", "Its product has a NO with no bond to the face or the layer. Whether that would stay wasn't calculated.", "Other bonds changed too, or an inhibitor was pushed up, and the energies include that."]}}, "log10_rate_of_the_fastest_reaction_per_site_per_second": {"r²SCAN+rVV10": [4.1, 4.0, 4.0], "rev-vdW-DF2": [4.1, 4.0, 4.0], "optB88-vdW": [4.1, 4.0, 4.0], "spread": [0.0, 0.0, 0.0]}, "other_reactions": [{"equation": "Hf(NO₃)₄ → its products* (N–O parted and O–N parted)", "doubts": ["Some of these results are doubtful; see the notes after them."], "r²SCAN+rVV10": {"reaction_energy_eV": -13.02}, "notes_on_the_results": {"doubts": ["No barrier was found.", "That nothing hinders its way from the gas is the learned potential's finding alone."]}}], "notes_on_the_results": {"doubts": ["No sound bound state of the whole precursor was found, but a pose reacted as DFT relaxed it."]}}}, "comparison": {"about": "These are calculated steps on ideal slabs, and no forecast of whether or where a film grows, even where the methods agree. A rule that we built on such steps called 22 of 50 published cases of selective deposition rightly (44%), where always saying “no selectivity” gets 25. What follows comes from the same states as the rates above. The precursor's uptake is how often an empty site gains it for at least a second. Where the bound molecule stays that long, every collision is assumed to count, less any that a calculated saddle before that state turns back. Otherwise it's the collisions times the chance of its likeliest reaction that leaves its central atom there. It has a range where a product can fall back or carry that atom off, or where the whole molecule, if it ignored its neighbours, would fill most sites but leaves within a second, as the further step that uses that state up takes a second or no time. Where r²SCAN+rVV10 has a by-product leave within that second, its calculated exit is the further step, and gives no range. By our own criterion the inhibitor stays where a lone molecule takes the layer's form within 100 s at 100 Pa, and then can't return to the gas within a second. A form that loses an H to a metal, or an acidic one to a bare metallic nitride's N or a metal's adsorbed O (whose hop to the metal is assumed), stays instead unless it's over 0.2 eV uphill in free energy, with that H adsorbed or gone as H₂ at 0.1 Pa, and always where we lack the H's energy. The layer is then taken to be complete, unless heat removes one of its molecules, or takes one over the top of a scission on a metal (other than a β hydrogen's), within a second, which may only thin it, and the precursor then has no rate. Nor has it where a form that wouldn't last crosses such a top, or loses one of two fragments other than H, sooner than it returns to the gas. Otherwise, where no form stays the surface is taken to be clean, though a few molecules may still break there, and where only another form does, whose layer wasn't calculated, the precursor has no rate. A layer is full by our own cut-off on what a further molecule gains, and a missing molecule's site is as it was before the inhibitor came. Further bonds, cross-links and reactions of a molecule's leftover ligands are left out, and only a few sorts of loss were searched. A form that has given off a by-product is assumed not to return, though on a hydroxylated oxide it might, by taking a neighbouring OH's proton.", "the_inhibitor's_fate": {"W(110)": {"note": "These leave out a possible way of decomposing, which wasn't searched.", "r²SCAN+rVV10": ["thins or decomposes", "thins or decomposes", "thins or decomposes"], "rev-vdW-DF2": ["thins or decomposes", "thins or decomposes", "thins or decomposes"], "optB88-vdW": ["thins or decomposes", "thins or decomposes", "thins or decomposes"]}, "Si₃N₄": {"r²SCAN+rVV10": ["reacts too slowly to stay", "reacts too slowly to stay", "reacts too slowly to stay"], "rev-vdW-DF2": ["reacts too slowly to stay", "reacts too slowly to stay", "reacts too slowly to stay"], "optB88-vdW": ["reacts too slowly to stay", "reacts too slowly to stay", "reacts too slowly to stay"], "HSE06-D3(BJ)": ["reacts too slowly to stay", "reacts too slowly to stay", "reacts too slowly to stay"], "ωB97M-V": ["reacts too slowly to stay", "reacts too slowly to stay", "reacts too slowly to stay"]}}, "log10_of_the_precursor's_uptake_on_W(110)_over_that_on_Si₃N₄": {"without the inhibitor": {"r²SCAN+rVV10": [0.0, 0.7], "rev-vdW-DF2": ["0.0 to 1.6", 2.7, 3.4], "optB88-vdW": [0.0, 0.5, 1.4]}}, "at_250_C": {"the inhibitor": "By r²SCAN+rVV10, on W(110) the inhibitor thins or decomposes, and on Si₃N₄ it reacts too slowly to stay. On W(110) heat breaks up a better-held molecule of the layer in very roughly 10^-6 s (C₄H₁₂NSi* → CH₃* + C₃H₉NSi*, +0.5 eV), though its fragments may rejoin. What that leaves can differ from the calculated gap. On W(110) H₂O removes a better-held molecule of the layer in about 10^1 s (C₄H₁₂NSi* + H₂O → C₄H₁₃NOSi + H*, +0.5 eV), which may only thin it, as it's crowded. What that leaves can differ from the calculated gap.", "without the inhibitor": "By r²SCAN+rVV10, on W(110) the precursor is taken up by reacting (Hf(NO₃)₄ → HfN₃O₁₀* + O* + NO*, in which further bonds part too), at about 10^4 s⁻¹. On W(110) DFT didn't search for a barrier on the way to that path's start, so the rate may be too high. On Si₃N₄ the precursor is taken up by reacting (N–H* + Hf(NO₃)₄ → N–Hf(NO₃)₃* + HNO₃), at about 10^3 s⁻¹. On Si₃N₄ that uptake is an empty site's, but most sites hold the whole molecule, and so react at about 10^2 s⁻¹. Its calculated uptake is within tenfold on the two by r²SCAN+rVV10 and optB88-vdW, but at least tenfold faster on W(110) by rev-vdW-DF2. It's over 1 s⁻¹ on both by all 3 methods."}}, "run_times": {"about": "Measured hours of all the calculations that this pair draws on, most of which other records share. A card is a GPU.", "programs": ["dft", "dft", "PET-MAD-S 1.6.0", "simple-dftd3 1.7"], "r²SCAN+rVV10": {"core_hours": 1301.88, "card_hours": 0.11}, "rev-vdW-DF2": {"core_hours": 125.06}, "optB88-vdW": {"core_hours": 135.01}, "HSE06-D3(BJ)": {"core_hours": 4.85, "card_hours": 0.04}, "ωB97M-V": {"core_hours": 2.67, "card_hours": 0.09}, "searches, and other runs": {"core_hours": 406.22, "card_hours": 0.14}}}